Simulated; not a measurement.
{"series": "A molecule breaks one of a surface atom's bonds (the etchant: H₂O; the proton's relay: none; the surface: Si₀.₅Ge₀.₅(100)-(2×1), with one H on each dimer atom; the site: 5; the bond: to *Si (a back bond); the atom's bonds to the solid: 3)", "what_changes": "the atom's end groups", "about": "These values are gathered from the members' own records, and the series may have further members that aren't given here. A pair of members is compared in the methods that have both. The methods disagree on it if two put it in opposite orders, each by more than any stated margin, and it's otherwise too close to tell if one is within that margin. Signs are counted likewise. A percentage is null where the mean size is within the margin. Agreement between methods doesn't show that they're right.", "quantities": [{"quantity": "the barrier from the lowest earlier minimum on the surface to the saddle, in eV", "methods_and_checks": ["Plane-wave PAW DFT on slabs in VASP 6.6.1, with no zero-point terms. A learned potential proposed the structures, r²SCAN+rVV10 converged them, and any other method is a single point on those. Where 17 saddles from the same search were set against experiments, mostly for small molecules on silicon and metals, r²SCAN+rVV10's energy from the gas was off by 0.38 eV on average (70% of their mean size), and too low in 16. Against seven measured activation energies of eliminations from silanes, halodisilanes and germanes in the gas, r²SCAN+rVV10 with zero-point terms was off by 0.18 eV on average (8%), and missed our mark on the changes between like reactions (0.28 eV off, or about 100% of their mean size). On those molecules ωB97M-V (7%) and CCSD(T) (5%) met our marks. The highest step of one atom's removal didn't predict the measured activation energies of eight whole etches of Si and SiO₂, and missed our mark. Three of those, all by halogens or their atoms, had a stage for which no path to a stable product was found, and the other five were off by 0.8 eV on average (about 80%). These checks, and any counts of repeated searches, are from calculations in our DFT code, another code. The quickest 26 of 28 steps that were searched afresh in both codes had the same sort of outcome, though in one a search found only a part of the path. Their r²SCAN+rVV10 barriers and other energies differed by a mean 0.018 eV (under 2%), and by at most 0.05 eV but for two reaction energies (0.13 and 0.28 eV), whose searches probably found different products. The other 2 weren't compared. RPBE has no dispersion term, so can put a state that dispersion binds, as it does a large adsorbed molecule, far too high. The methods' agreement is therefore also counted without it. A value “on a cluster” is a hybrid's on the slab, corrected to the named method on a cluster that is cut from it, and so isn't independent of that hybrid's."], "members": [{"member": "(OH)", "note": "Its own record lists a doubt.", "r²SCAN+rVV10": 1.8, "HSE06-D3(BJ)": 1.89, "rev-vdW-DF2": 1.73, "RPBE": 1.76, "ωB97M-V on a cluster": 1.97}, {"member": "H", "note": "Its own record lists a doubt.", "r²SCAN+rVV10": 1.86, "HSE06-D3(BJ)": 1.91, "rev-vdW-DF2": 1.75, "RPBE": 1.81, "ωB97M-V on a cluster": 2.02}], "agreement": {"margin": 0.03, "all methods but RPBE and ωB97M-V on a cluster": {"on_each_member's_sign": {"agree": 2, "disagree": 0}, "on_each_pair's_order": {"agree": 0, "disagree": 0, "too_close_to_tell": 1}}, "all methods": {"on_each_member's_sign": {"agree": 2, "disagree": 0}, "on_each_pair's_order": {"agree": 0, "disagree": 0, "too_close_to_tell": 1}}, "HSE06-D3(BJ) against r²SCAN+rVV10": {"on_each_member's_sign": {"agree": 2, "disagree": 0}, "on_each_pair's_order": {"agree": 0, "disagree": 0, "too_close_to_tell": 1}, "mean_difference": 0.07, "mean_absolute_difference_as_percent_of_the_mean_size": 3.8, "mean_absolute_difference_in_changes_between_members_as_percent_of_their_mean_size": 66.7}, "rev-vdW-DF2 against r²SCAN+rVV10": {"on_each_member's_sign": {"agree": 2, "disagree": 0}, "on_each_pair's_order": {"agree": 0, "disagree": 0, "too_close_to_tell": 1}, "mean_difference": -0.09, "mean_absolute_difference_as_percent_of_the_mean_size": 4.9, "mean_absolute_difference_in_changes_between_members_as_percent_of_their_mean_size": 66.7}, "RPBE against r²SCAN+rVV10": {"on_each_member's_sign": {"agree": 2, "disagree": 0}, "on_each_pair's_order": {"agree": 1, "disagree": 0}, "mean_difference": -0.045, "mean_absolute_difference_as_percent_of_the_mean_size": 2.5, "mean_absolute_difference_in_changes_between_members_as_percent_of_their_mean_size": 16.7}, "ωB97M-V on a cluster against r²SCAN+rVV10": {"on_each_member's_sign": {"agree": 2, "disagree": 0}, "on_each_pair's_order": {"agree": 1, "disagree": 0}, "mean_difference": 0.165, "mean_absolute_difference_as_percent_of_the_mean_size": 9.0, "mean_absolute_difference_in_changes_between_members_as_percent_of_their_mean_size": 16.7}}}, {"quantity": "the largest rise on the whole way from the reactants to the products, any desorption included, in eV", "methods_and_checks": ["Plane-wave PAW DFT on slabs in VASP 6.6.1, with no zero-point terms. A learned potential proposed the structures, r²SCAN+rVV10 converged them, and any other method is a single point on those. Where 17 saddles from the same search were set against experiments, mostly for small molecules on silicon and metals, r²SCAN+rVV10's energy from the gas was off by 0.38 eV on average (70% of their mean size), and too low in 16. Against seven measured activation energies of eliminations from silanes, halodisilanes and germanes in the gas, r²SCAN+rVV10 with zero-point terms was off by 0.18 eV on average (8%), and missed our mark on the changes between like reactions (0.28 eV off, or about 100% of their mean size). On those molecules ωB97M-V (7%) and CCSD(T) (5%) met our marks. The highest step of one atom's removal didn't predict the measured activation energies of eight whole etches of Si and SiO₂, and missed our mark. Three of those, all by halogens or their atoms, had a stage for which no path to a stable product was found, and the other five were off by 0.8 eV on average (about 80%). These checks, and any counts of repeated searches, are from calculations in our DFT code, another code. The quickest 26 of 28 steps that were searched afresh in both codes had the same sort of outcome, though in one a search found only a part of the path. Their r²SCAN+rVV10 barriers and other energies differed by a mean 0.018 eV (under 2%), and by at most 0.05 eV but for two reaction energies (0.13 and 0.28 eV), whose searches probably found different products. The other 2 weren't compared. RPBE has no dispersion term, so can put a state that dispersion binds, as it does a large adsorbed molecule, far too high. The methods' agreement is therefore also counted without it. A value “on a cluster” is a hybrid's on the slab, corrected to the named method on a cluster that is cut from it, and so isn't independent of that hybrid's."], "members": [{"member": "(OH)", "note": "Its own record lists a doubt.", "r²SCAN+rVV10": 1.8, "HSE06-D3(BJ)": 1.89, "rev-vdW-DF2": 1.73, "RPBE": 1.76, "ωB97M-V on a cluster": 1.97}, {"member": "H", "note": "Its own record lists a doubt.", "r²SCAN+rVV10": 1.86, "HSE06-D3(BJ)": 1.91, "rev-vdW-DF2": 1.75, "RPBE": 1.93, "ωB97M-V on a cluster": 2.02}], "agreement": {"margin": 0.03, "all methods but RPBE and ωB97M-V on a cluster": {"on_each_member's_sign": {"agree": 2, "disagree": 0}, "on_each_pair's_order": {"agree": 0, "disagree": 0, "too_close_to_tell": 1}}, "all methods": {"on_each_member's_sign": {"agree": 2, "disagree": 0}, "on_each_pair's_order": {"agree": 0, "disagree": 0, "too_close_to_tell": 1}}, "HSE06-D3(BJ) against r²SCAN+rVV10": {"on_each_member's_sign": {"agree": 2, "disagree": 0}, "on_each_pair's_order": {"agree": 0, "disagree": 0, "too_close_to_tell": 1}, "mean_difference": 0.07, "mean_absolute_difference_as_percent_of_the_mean_size": 3.8, "mean_absolute_difference_in_changes_between_members_as_percent_of_their_mean_size": 66.7}, "rev-vdW-DF2 against r²SCAN+rVV10": {"on_each_member's_sign": {"agree": 2, "disagree": 0}, "on_each_pair's_order": {"agree": 0, "disagree": 0, "too_close_to_tell": 1}, "mean_difference": -0.09, "mean_absolute_difference_as_percent_of_the_mean_size": 4.9, "mean_absolute_difference_in_changes_between_members_as_percent_of_their_mean_size": 66.7}, "RPBE against r²SCAN+rVV10": {"on_each_member's_sign": {"agree": 2, "disagree": 0}, "on_each_pair's_order": {"agree": 1, "disagree": 0}, "mean_difference": 0.015, "mean_absolute_difference_as_percent_of_the_mean_size": 3.0, "mean_absolute_difference_in_changes_between_members_as_percent_of_their_mean_size": 183.3}, "ωB97M-V on a cluster against r²SCAN+rVV10": {"on_each_member's_sign": {"agree": 2, "disagree": 0}, "on_each_pair's_order": {"agree": 1, "disagree": 0}, "mean_difference": 0.165, "mean_absolute_difference_as_percent_of_the_mean_size": 9.0, "mean_absolute_difference_in_changes_between_members_as_percent_of_their_mean_size": 16.7}}}, {"quantity": "the saddle's energy from the gas, in eV", "methods_and_checks": ["Plane-wave PAW DFT on slabs in VASP 6.6.1, with no zero-point terms. A learned potential proposed the structures, r²SCAN+rVV10 converged them, and any other method is a single point on those. Where 17 saddles from the same search were set against experiments, mostly for small molecules on silicon and metals, r²SCAN+rVV10's energy from the gas was off by 0.38 eV on average (70% of their mean size), and too low in 16. Against seven measured activation energies of eliminations from silanes, halodisilanes and germanes in the gas, r²SCAN+rVV10 with zero-point terms was off by 0.18 eV on average (8%), and missed our mark on the changes between like reactions (0.28 eV off, or about 100% of their mean size). On those molecules ωB97M-V (7%) and CCSD(T) (5%) met our marks. The highest step of one atom's removal didn't predict the measured activation energies of eight whole etches of Si and SiO₂, and missed our mark. Three of those, all by halogens or their atoms, had a stage for which no path to a stable product was found, and the other five were off by 0.8 eV on average (about 80%). These checks, and any counts of repeated searches, are from calculations in our DFT code, another code. The quickest 26 of 28 steps that were searched afresh in both codes had the same sort of outcome, though in one a search found only a part of the path. Their r²SCAN+rVV10 barriers and other energies differed by a mean 0.018 eV (under 2%), and by at most 0.05 eV but for two reaction energies (0.13 and 0.28 eV), whose searches probably found different products. The other 2 weren't compared. RPBE has no dispersion term, so can put a state that dispersion binds, as it does a large adsorbed molecule, far too high. The methods' agreement is therefore also counted without it. A value “on a cluster” is a hybrid's on the slab, corrected to the named method on a cluster that is cut from it, and so isn't independent of that hybrid's."], "members": [{"member": "(OH)", "note": "Its own record lists a doubt.", "r²SCAN+rVV10": 1.3, "HSE06-D3(BJ)": 1.43, "rev-vdW-DF2": 1.27, "RPBE": 1.74, "ωB97M-V on a cluster": 1.5}, {"member": "H", "note": "Its own record lists a doubt.", "r²SCAN+rVV10": 1.6, "HSE06-D3(BJ)": 1.68, "rev-vdW-DF2": 1.53, "RPBE": 1.93, "ωB97M-V on a cluster": 1.77}], "agreement": {"margin": 0.03, "all methods but RPBE and ωB97M-V on a cluster": {"on_each_member's_sign": {"agree": 2, "disagree": 0}, "on_each_pair's_order": {"agree": 1, "disagree": 0}}, "all methods": {"on_each_member's_sign": {"agree": 2, "disagree": 0}, "on_each_pair's_order": {"agree": 1, "disagree": 0}}, "HSE06-D3(BJ) against r²SCAN+rVV10": {"on_each_member's_sign": {"agree": 2, "disagree": 0}, "on_each_pair's_order": {"agree": 1, "disagree": 0}, "mean_difference": 0.105, "mean_absolute_difference_as_percent_of_the_mean_size": 7.2, "mean_absolute_difference_in_changes_between_members_as_percent_of_their_mean_size": 16.7}, "rev-vdW-DF2 against r²SCAN+rVV10": {"on_each_member's_sign": {"agree": 2, "disagree": 0}, "on_each_pair's_order": {"agree": 1, "disagree": 0}, "mean_difference": -0.05, "mean_absolute_difference_as_percent_of_the_mean_size": 3.4, "mean_absolute_difference_in_changes_between_members_as_percent_of_their_mean_size": 13.3}, "RPBE against r²SCAN+rVV10": {"on_each_member's_sign": {"agree": 2, "disagree": 0}, "on_each_pair's_order": {"agree": 1, "disagree": 0}, "mean_difference": 0.385, "mean_absolute_difference_as_percent_of_the_mean_size": 26.6, "mean_absolute_difference_in_changes_between_members_as_percent_of_their_mean_size": 36.7}, "ωB97M-V on a cluster against r²SCAN+rVV10": {"on_each_member's_sign": {"agree": 2, "disagree": 0}, "on_each_pair's_order": {"agree": 1, "disagree": 0}, "mean_difference": 0.185, "mean_absolute_difference_as_percent_of_the_mean_size": 12.8, "mean_absolute_difference_in_changes_between_members_as_percent_of_their_mean_size": 10.0}}}, {"quantity": "the adsorption energy, in eV", "methods_and_checks": ["Plane-wave PAW DFT on slabs in VASP 6.6.1, with no zero-point terms. A learned potential proposed the structures, r²SCAN+rVV10 converged them, and any other method is a single point on those. Where 17 saddles from the same search were set against experiments, mostly for small molecules on silicon and metals, r²SCAN+rVV10's energy from the gas was off by 0.38 eV on average (70% of their mean size), and too low in 16. Against seven measured activation energies of eliminations from silanes, halodisilanes and germanes in the gas, r²SCAN+rVV10 with zero-point terms was off by 0.18 eV on average (8%), and missed our mark on the changes between like reactions (0.28 eV off, or about 100% of their mean size). On those molecules ωB97M-V (7%) and CCSD(T) (5%) met our marks. The highest step of one atom's removal didn't predict the measured activation energies of eight whole etches of Si and SiO₂, and missed our mark. Three of those, all by halogens or their atoms, had a stage for which no path to a stable product was found, and the other five were off by 0.8 eV on average (about 80%). These checks, and any counts of repeated searches, are from calculations in our DFT code, another code. The quickest 26 of 28 steps that were searched afresh in both codes had the same sort of outcome, though in one a search found only a part of the path. Their r²SCAN+rVV10 barriers and other energies differed by a mean 0.018 eV (under 2%), and by at most 0.05 eV but for two reaction energies (0.13 and 0.28 eV), whose searches probably found different products. The other 2 weren't compared. RPBE has no dispersion term, so can put a state that dispersion binds, as it does a large adsorbed molecule, far too high. The methods' agreement is therefore also counted without it. A value “on a cluster” is a hybrid's on the slab, corrected to the named method on a cluster that is cut from it, and so isn't independent of that hybrid's."], "members": [{"member": "(OH)", "note": "Its own record lists a doubt.", "r²SCAN+rVV10": -0.5, "HSE06-D3(BJ)": -0.45, "rev-vdW-DF2": -0.46, "RPBE": -0.02, "ωB97M-V on a cluster": -0.47}, {"member": "H", "note": "Its own record lists a doubt.", "r²SCAN+rVV10": -0.25, "HSE06-D3(BJ)": -0.23, "rev-vdW-DF2": -0.22, "RPBE": 0.12, "ωB97M-V on a cluster": -0.25}], "agreement": {"margin": 0.03, "all methods but RPBE and ωB97M-V on a cluster": {"on_each_member's_sign": {"agree": 2, "disagree": 0}, "on_each_pair's_order": {"agree": 1, "disagree": 0}}, "all methods": {"on_each_member's_sign": {"agree": 0, "disagree": 1, "too_close_to_tell": 1}, "on_each_pair's_order": {"agree": 1, "disagree": 0}}, "HSE06-D3(BJ) against r²SCAN+rVV10": {"on_each_member's_sign": {"agree": 2, "disagree": 0}, "on_each_pair's_order": {"agree": 1, "disagree": 0}, "mean_difference": 0.035, "mean_absolute_difference_as_percent_of_the_mean_size": 9.3, "mean_absolute_difference_in_changes_between_members_as_percent_of_their_mean_size": 12.0}, "rev-vdW-DF2 against r²SCAN+rVV10": {"on_each_member's_sign": {"agree": 2, "disagree": 0}, "on_each_pair's_order": {"agree": 1, "disagree": 0}, "mean_difference": 0.035, "mean_absolute_difference_as_percent_of_the_mean_size": 9.3, "mean_absolute_difference_in_changes_between_members_as_percent_of_their_mean_size": 4.0}, "RPBE against r²SCAN+rVV10": {"on_each_member's_sign": {"agree": 0, "disagree": 1, "too_close_to_tell": 1}, "on_each_pair's_order": {"agree": 1, "disagree": 0}, "mean_difference": 0.425, "mean_absolute_difference_as_percent_of_the_mean_size": 113.3, "mean_absolute_difference_in_changes_between_members_as_percent_of_their_mean_size": 44.0}, "ωB97M-V on a cluster against r²SCAN+rVV10": {"on_each_member's_sign": {"agree": 2, "disagree": 0}, "on_each_pair's_order": {"agree": 1, "disagree": 0}, "mean_difference": 0.015, "mean_absolute_difference_as_percent_of_the_mean_size": 4.0, "mean_absolute_difference_in_changes_between_members_as_percent_of_their_mean_size": 12.0}}}, {"quantity": "the reaction energy, in eV", "methods_and_checks": ["Plane-wave PAW DFT on slabs in VASP 6.6.1, with no zero-point terms. A learned potential proposed the structures, r²SCAN+rVV10 converged them, and any other method is a single point on those. Where 17 saddles from the same search were set against experiments, mostly for small molecules on silicon and metals, r²SCAN+rVV10's energy from the gas was off by 0.38 eV on average (70% of their mean size), and too low in 16. Against seven measured activation energies of eliminations from silanes, halodisilanes and germanes in the gas, r²SCAN+rVV10 with zero-point terms was off by 0.18 eV on average (8%), and missed our mark on the changes between like reactions (0.28 eV off, or about 100% of their mean size). On those molecules ωB97M-V (7%) and CCSD(T) (5%) met our marks. The highest step of one atom's removal didn't predict the measured activation energies of eight whole etches of Si and SiO₂, and missed our mark. Three of those, all by halogens or their atoms, had a stage for which no path to a stable product was found, and the other five were off by 0.8 eV on average (about 80%). These checks, and any counts of repeated searches, are from calculations in our DFT code, another code. The quickest 26 of 28 steps that were searched afresh in both codes had the same sort of outcome, though in one a search found only a part of the path. Their r²SCAN+rVV10 barriers and other energies differed by a mean 0.018 eV (under 2%), and by at most 0.05 eV but for two reaction energies (0.13 and 0.28 eV), whose searches probably found different products. The other 2 weren't compared. RPBE has no dispersion term, so can put a state that dispersion binds, as it does a large adsorbed molecule, far too high. The methods' agreement is therefore also counted without it. A value “on a cluster” is a hybrid's on the slab, corrected to the named method on a cluster that is cut from it, and so isn't independent of that hybrid's."], "members": [{"member": "(OH)", "note": "Its own record lists a doubt.", "r²SCAN+rVV10": 0.25, "HSE06-D3(BJ)": 0.43, "rev-vdW-DF2": 0.28, "RPBE": 0.71, "ωB97M-V on a cluster": 0.29}, {"member": "H", "note": "Its own record lists a doubt. It's to the lowest product found. The path's own is +0.61 eV in r²SCAN+rVV10. ", "r²SCAN+rVV10": 0.48, "HSE06-D3(BJ)": 0.63, "rev-vdW-DF2": 0.47, "RPBE": 0.86}], "agreement": {"margin": 0.03, "all methods but RPBE and ωB97M-V on a cluster": {"on_each_member's_sign": {"agree": 2, "disagree": 0}, "on_each_pair's_order": {"agree": 1, "disagree": 0}}, "all methods": {"on_each_member's_sign": {"agree": 2, "disagree": 0}, "on_each_pair's_order": {"agree": 1, "disagree": 0}}, "HSE06-D3(BJ) against r²SCAN+rVV10": {"on_each_member's_sign": {"agree": 2, "disagree": 0}, "on_each_pair's_order": {"agree": 1, "disagree": 0}, "mean_difference": 0.165, "mean_absolute_difference_as_percent_of_the_mean_size": 45.2, "mean_absolute_difference_in_changes_between_members_as_percent_of_their_mean_size": 13.0}, "rev-vdW-DF2 against r²SCAN+rVV10": {"on_each_member's_sign": {"agree": 2, "disagree": 0}, "on_each_pair's_order": {"agree": 1, "disagree": 0}, "mean_difference": 0.01, "mean_absolute_difference_as_percent_of_the_mean_size": 5.5, "mean_absolute_difference_in_changes_between_members_as_percent_of_their_mean_size": 17.4}, "RPBE against r²SCAN+rVV10": {"on_each_member's_sign": {"agree": 2, "disagree": 0}, "on_each_pair's_order": {"agree": 1, "disagree": 0}, "mean_difference": 0.42, "mean_absolute_difference_as_percent_of_the_mean_size": 115.1, "mean_absolute_difference_in_changes_between_members_as_percent_of_their_mean_size": 34.8}}}]}